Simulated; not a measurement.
{"formula": "Sn(IO3)4", "space_group": "P-1", "property": "one free layer's structure and bands, and the energy to peel it off the crystal", "method": {"name": "r²SCAN+rVV10, with HSE06 for the gap that is marked so", "program": "dft", "known_error": "In our tests its exfoliation energies lay within the wide scatter of measurements for three crystals and 35% under the one measurement for a fourth, the gaps of 11 monolayers were on average a fifth narrower than tunnelling spectra give on a substrate (which itself narrows them), and the ionisation energies of three dichalcogenides were within 0.15 eV of the usual values on a substrate, so that with the narrow gaps their affinities came out 0.4 to 0.6 eV too large, while wide-gap BN's ionisation energy was 1.5 eV too small. Those tests were all without HSE06."}, "notes": ["Here k is in the reciprocal vectors of the layer's cell.", "The layer's other figures leave out spin–orbit coupling.", "The shortest contact between the crystal's layers is I–O.", "The layer was relaxed with about 14 Å of vacuum between its images, keeping its symmetry, and wasn't tested for distortions or unstable vibrations. Its cell is converged to about 0.3% by its stress, with any steps made between relaxations in fixed cells.", "The space group and the ground state are the bulk crystal's, as are the sizes of the errors in the later notes, though their warnings about the method hold for the layer too.", "The remaining notes are on the crystal's structure and ground state.", "The gap in r²SCAN+rVV10 is typically 20 to 30% too narrow, by our tests."], "caution": "Some of these results are doubtful; see the notes after them.", "values": {"exfoliation_energy_meV_per_Å2": 43.5, "exfoliation_energy_meV_per_atom": 80, "exfoliation_energy_without_relaxing_the_layer_meV_per_Å2": 53.9, "layer_band_gap_eV": 3.39, "layer_gap_is_direct": false, "layer_least_direct_gap_eV": 3.52, "layer_valence_top_at": "a point near k = (0.5, −0.1)", "layer_conduction_bottom_at": "k = (0.5, −0.5)", "layer_band_gap_hse06_eV": 4.26, "layer_band_gap_with_spin_orbit_eV": 3.36, "layer_ionisation_energy_eV": 6.92, "layer_electron_affinity_eV": 3.53, "layer_magnetic_order": "none", "layer_thickness_between_outermost_nuclei_Å": 6.83, "layer_strain_when_freed_percent": {"least": -0.9, "greatest": -0.1}, "layer_spacing_in_the_crystal_Å": 8.33, "shortest_contact_between_layers_Å": 2.6}, "structure": {"free_layer": {"layer_group_in_its_standard_setting": "p-1", "cell": {"a": 5.046, "b": 6.146, "gamma": 90.95}, "columns": ["element", "x", "y", "height_Å"], "atoms": [["Sn", 0.0, 0.0, 0.0], ["I", 0.9602, 0.2992, -2.773], ["I", 0.4898, 0.7651, -2.223], ["I", 0.5102, 0.2349, 2.223], ["I", 0.0398, 0.7008, 2.773], ["O", 0.6956, 0.1316, -3.416], ["O", 0.8365, 0.5713, -3.102], ["O", 0.2055, 0.9466, -1.717], ["O", 0.3428, 0.5142, -1.711], ["O", 0.8766, 0.2739, -0.976], ["O", 0.6821, 0.8165, -0.713], ["O", 0.3179, 0.1835, 0.713], ["O", 0.1235, 0.7261, 0.976], ["O", 0.6572, 0.4858, 1.711], ["O", 0.7945, 0.0534, 1.717], ["O", 0.1635, 0.4288, 3.102], ["O", 0.3044, 0.8684, 3.416]], "relaxed_in": "r²SCAN+rVV10"}, "bulk_crystal": {"cell": {"a": 5.054, "b": 6.196, "c": 8.338, "alpha": 88.43, "beta": 88.81, "gamma": 89.26}, "sites": [["Sn", "1a", 0, 0, 0], ["I", "2i", 0.0142, 0.2946, 0.6544], ["I", "2i", 0.4969, 0.2293, 0.2598], ["O", "2i", 0.1435, 0.2515, 0.8605], ["O", "2i", 0.1585, 0.563, 0.6209], ["O", "2i", 0.2143, 0.0563, 0.2], ["O", "2i", 0.2672, 0.1377, 0.5533], ["O", "2i", 0.3057, 0.7996, 0.9261], ["O", "2i", 0.3479, 0.4818, 0.2094]], "relaxed_in": "r²SCAN+rVV10", "starting_structure": "a measured one from the Crystallography Open Database"}}, "ground_state": {"method": "r²SCAN+rVV10", "program": "dft", "energy_above_hull_meV_per_atom": 4, "magnetic_order": "none"}, "notes_on_the_results": {"notes": ["Where the edges lie is less sure than the gap, since other valleys may come close.", "In HSE06, by the DFT code, at the same positions and without spin–orbit coupling, the layer's gap is 4.26 eV, indirect by 0.16 eV. The crystal's gap in HSE06 is 4.21 eV.", "In the DFT code's r²SCAN+rVV10, the layer's gap is 3.36 eV with spin–orbit coupling and 3.39 eV without."]}, "run_times": {"this_property": ["r²SCAN+rVV10 single point, 17 runs (17 atoms): from 6 s (20 k-points, cell with vacuum) to 15 s (80 k-points) on 16 vCPUs (AMD EPYC), summing to 3.0 min.", "r²SCAN+rVV10 single point (17 atoms, 12 k-points, cell with vacuum): 16 s on 4 vCPUs (AMD EPYC).", "r²SCAN+rVV10 relaxation in a fixed cell, 5 runs (17 atoms, 20 k-points, cell with vacuum): from 14 s (7 steps) to 26 s (10 steps) on 16 vCPUs (AMD EPYC), summing to 95 s.", "r²SCAN+rVV10 single point with band energies, 6 runs (17 atoms, cell with vacuum): from 11 s (20 k-points, bands at 15 k-points) to 23 s (18 k-points, bands at 68 k-points) on 16 vCPUs (AMD EPYC), summing to 91 s.", "HSE06 single point with band energies (17 atoms, 12 k-points, bands at 4 k-points, cell with vacuum): 21 s on 32 vCPUs (AMD EPYC).", "HSE06 single point with band energies (17 atoms, 24 k-points, bands at 5 k-points): 30 s on 16 vCPUs (AMD EPYC).", "r²SCAN+rVV10+SOC single point with band energies (17 atoms, 12 k-points, bands at 15 k-points, cell with vacuum): 23 s on 16 vCPUs (AMD EPYC).", "Together these used 2.1 vCPU-hours."]}}